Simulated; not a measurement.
{"formula": "CaPt3", "space_group": "R-3m", "property": "Bader charges", "method": {"name": "r²SCAN, with Bader's analysis of the density", "program": "our DFT code", "known_error": "In our tests on over 100 crystals, our DFT code's and VASP's mean charges of an element differed by 0.01 e in the median, and by about 0.3 e at most, in perchlorates, where our DFT code's match a calculation with all the electrons."}, "notes": ["Sites are numbered by element in the order of the structure's list, and are given only where an element's atoms differ by 0.05 e or more.", "A Bader charge is not an oxidation state: in a salt it's usually smaller, and in an alloy it also counts how the atoms share the space.", "Our own script averages the atoms' charges, and gives any maximum of the density on a bond between two like atoms of a non-metal or metalloid to those atoms.", "Electrons between the atoms, as in an electride, count as an atom's unless the density has a maximum there.", "The values leave out spin–orbit coupling."], "structure": {"cell": {"a": 5.373, "c": 26.43}, "sites": [["Ca", "3a", 0, 0, 0], ["Ca", "6c", 0, 0, 0.1409], ["Pt", "3b", 0, 0, 0.5], ["Pt", "6c", 0, 0, 0.3322], ["Pt", "18h", 0.1653, 0.8347, 0.249]], "relaxed_in": "r²SCAN", "starting_structure": "a calculated one from the Open Quantum Materials Database"}, "values": {"mean_charges_e": {"Ca": 1.45, "Pt": -0.48}, "charges_of_unlike_sites_e": {"Ca1": 1.5, "Ca2": 1.43, "Pt1": -0.6, "Pt2": -0.38, "Pt3": -0.5}, "mean_basin_volumes_Å3": {"Ca": 12.8, "Pt": 20.2}}, "ground_state": {"method": "r²SCAN", "program": "our DFT code", "energy_above_hull_meV_per_atom": 0, "magnetic_order": "none"}, "run_times": {"this_property": ["Our DFT code, r²SCAN single point with Bader charges (12 atoms, 500 k-points): 37 s on 4 vCPUs (AMD EPYC)."]}}